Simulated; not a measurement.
{"formula": "V5Cr", "space_group": "Cmmm", "property": "magnetocrystalline anisotropy and orbital moments", "method": {"name": "r²SCAN with spin–orbit coupling, in the projected form, by second variation, summed by tetrahedra", "program": "dft", "known_error": "On 20 ferromagnetic metals in our tests, given their measured structures and orders, it had the measured easy direction for 16 and the anisotropy constant within a factor of two for 10, but another order can reverse its sign. r²SCAN has no unique form for spins that can tilt. On 60 random magnets with small cells, in the DFT code but with smearing, older PAW data and coarser k-meshes, the spin–orbit part in its multicollinear form, which we trust less, differed from the projected form's by a median of 21%, and had the other sign for 6. In the projected form, second variation came within 10% of self-consistent runs for 56 of the 58 of those that had both."}, "notes": ["The anisotropy is for 0 K, and includes the dipolar energy. We haven't tested the orbital moments against measurements.", "The remaining notes are on the crystal's structure and ground state.", "r²SCAN can give a metal moments that are too large, or that the real one lacks, and can choose the wrong order."], "caution": "The crystal's structure or ground state is in some doubt; see the notes after the results.", "values": {"anisotropy_constant_MJ_per_m3": 0.0088, "anisotropy_energy_meV_per_magnetic_atom": 0.0011, "easy_axis": "c", "hard_axis": "a", "direction_is_clear_of_the_k_point_error": true, "spin_magnetisation_T": 0.12, "orbital_moments_μB": {"spins along c": {"V1": -0.008, "V3": -0.008}, "spins along b": {"V1": -0.008, "V3": -0.007}}}, "structure": {"cell": {"a": 4.077, "b": 8.896, "c": 4.282}, "sites": [["V", "2a", 0, 0, 0], ["V", "4i", 0, 0.3358, 0], ["V", "4j", 0, 0.1617, 0.5], ["Cr", "2c", 0.5, 0, 0.5]], "relaxed_in": "r²SCAN", "starting_structure": "a calculated one from the Alexandria database"}, "ground_state": {"method": "r²SCAN", "program": "dft", "energy_above_hull_meV_per_atom": null, "magnetic_order": "ferrimagnetic", "kind_of_order_is_decided_in_this_method": false}, "notes_on_the_results": {"notes": ["In the calculated order, spins are opposed in all of the Cr–V3 pairs at 2.49 Å and in none of the V3–V3 pairs at 2.57 Å. An element's sites are numbered as they come in the structure. The real crystal's pattern can be another.", "Spin–orbit coupling is added to the collinear state by second variation. In r²SCAN the spin moments within atomic spheres are V1 0.48, V2 −0.09, V3 0.39, Cr −0.49 μB. The magnetic atoms are taken to be those of V1, V3 and Cr.", "The easiest direction is c. Spins along b cost 0.0011 meV per magnetic atom more, and along a, the hardest, 0.0029. The barrier between the first two is K = 0.0088 MJ/m³, to within about 0.0016 from the k-points and how they are summed.", "In meV per magnetic atom, the energy along b less that along c is made of +0.0001 from spin–orbit coupling in second variation with smearing, +0.0002 from removing the smearing and +0.0008 from the dipolar fields between the atoms (without a sample's shape). Half the change in each element's spin–orbit energy is V +0.0002, Cr −0.0001. That splits what two elements cause together equally between them, and would add up to the first part if second order were exact. The shares leave out what removing the smearing adds, so they are at best a rough guide to which element causes the anisotropy.", "Orbital moments are means over a site's atoms, projected on orthogonalised (Löwdin) atomic orbitals, in second variation, and positive where parallel to the atom's spin.", "The anisotropy field 2|K|/M would be 0.185 T and the hardness 0.88, but no field, magnetic hardness or energy product is given as a value where μ₀M is under 0.2 T.", "The dipolar part is summed over the spin density of the run without spin–orbit coupling. It leaves out each atom's field on itself, taking an atom to be all the points that lie nearest to it.", "In its projected form, r²SCAN sees the spin density only along the direction that is being tested, so a tilt of the spins away from that direction has no exchange field.", "The finest k-mesh has 5,400 points. The directions' energies are summed on it by tetrahedra, which have no smearing but converge more slowly with the k-mesh. The density, the spin and orbital moments and the elements' shares have a Gaussian smearing of 0.1 eV. The PAW data and the cutoff, of 528 eV, are the defaults of the DFT code.", "The remaining notes are on the crystal's structure and ground state.", "The magnetic order is undecided, since the lowest states are too close to rank with confidence.", "The energy above the hull isn't given."]}, "run_times": {"this_property": ["r²SCAN single point (6 atoms, 675 k-points, spin-polarised): 40 s on 4 vCPUs (Intel Xeon).", "NumPy and SciPy, dipolar sum over the spin density: 4 s on 4 vCPUs (Intel Xeon).", "r²SCAN single point with force-theorem magnetic anisotropy, continued from the converged state (6 atoms, 675 k-points, 5,400-point k-mesh for the non-self-consistent bands, spin-polarised): 4.1 min on 4 vCPUs (Intel Xeon).", "Together these used 19 vCPU-minutes."]}}